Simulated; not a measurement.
{"formula": "NaAg4Br6", "space_group": "Amm2", "property": "Bader charges", "method": {"name": "r²SCAN+rVV10, with Bader's analysis of the density", "program": "our DFT code", "known_error": "In our tests on over 100 crystals, our DFT code's and VASP's mean charges of an element differed by 0.01 e in the median, and by about 0.3 e at most, in perchlorates, where our DFT code's match a calculation with all the electrons."}, "notes": ["Sites are numbered by element in the order of the structure's list, and are given only where an element's atoms differ by 0.05 e or more.", "A Bader charge is not an oxidation state: in a salt it's usually smaller, and in an alloy it also counts how the atoms share the space.", "Our own script averages the atoms' charges, and gives any maximum of the density on a bond between two like atoms of a non-metal or metalloid to those atoms.", "Electrons between the atoms, as in an electride, count as an atom's unless the density has a maximum there."], "caution": "The crystal's structure or ground state is in some doubt; see the notes after the results.", "structure": {"cell": {"a": 5.905, "b": 5.566, "c": 16.734}, "sites": [["Na", "2a", 0, 0, 0], ["Ag", "2a", 0, 0, 0.3277], ["Ag", "2a", 0, 0, 0.6601], ["Ag", "2b", 0.5, 0, 0.5004], ["Ag", "2b", 0.5, 0, 0.8239], ["Br", "2a", 0, 0, 0.1668], ["Br", "2a", 0, 0, 0.4933], ["Br", "2a", 0, 0, 0.8273], ["Br", "2b", 0.5, 0, 0.3349], ["Br", "2b", 0.5, 0, 0.6621], ["Br", "2b", 0.5, 0, 0.9899]], "relaxed_in": "r²SCAN+rVV10", "starting_structure": "a calculated one from the Alexandria database"}, "values": {"mean_charges_e": {"Na": 0.86, "Ag": 0.57, "Br": -0.52}, "charges_of_unlike_sites_e": {"Br1": -0.53, "Br2": -0.61, "Br3": -0.54, "Br4": -0.46, "Br5": -0.47, "Br6": -0.55}, "mean_basin_volumes_Å3": {"Na": 8.8, "Ag": 19.1, "Br": 31.5}}, "ground_state": {"method": "r²SCAN+rVV10", "program": "our DFT code", "energy_above_hull_meV_per_atom": 20, "magnetic_order": "none"}, "notes_on_the_results": {"notes": ["The remaining notes are on the crystal's structure and ground state.", "The crystal's relaxation began in space group P1 with 11 atoms in the primitive cell, and ended within 0.03 Å of the higher symmetry of space group Amm2.", "The ground state's Fermi level lies about 0.2 eV below a gap of about 1.9 eV, with 1 hole between them for every 11 atoms.", "By the formula's charges, there are holes on its Ag or its anions, which r²SCAN+rVV10 may spread too far. So the real crystal may have moments or a gap, as most other salts with such holes do in our calculations."]}, "run_times": {"this_property": ["Our DFT code, r²SCAN+rVV10 single point with Bader charges (11 atoms, 324 k-points): 45 s on 16 vCPUs (Intel Xeon)."]}}